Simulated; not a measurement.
{"formula": "LaMg2Zn3", "space_group": "P6/mmm", "property": "orbital make-up of the electronic states", "method": {"name": "r²SCAN, with Löwdin's projections of the states", "program": "our DFT code", "known_error": "In our tests on 61 crystals, our DFT code and VASP agreed within 0.05 eV on a centre and 1 point on a share nine times in ten, but another choice of orbitals often changes a share by 10 to 60% of itself, and typically moves a centre by 0.1 eV, or by 0.3 for an early metal's d and 0.7 for a metal's p."}, "notes": ["Our DFT code projects the states on free atoms' orbitals, made orthogonal by Löwdin's method, and our own script averages over energy, so counts and shares are approximate.", "A shell's centre is the mean energy of the middle 80% of its filled states, over all its element's atoms, and its marks are the means around their 10% and 90% points. Its count includes its share of the bonds, so a formally empty shell has one too.", "In our tests against measurement (in arXiv:1505.05245 and arXiv:2007.11150), r²SCAN put the d states of Zn and Cd 1.6 to 3.2 eV too high.", "Energies are from the Fermi level, and states are counted down to −12 eV, or −17 for La 5d and Zn 3d. A shell may have gaps between its marks, so its centre is a mean and needn't be a level. Weight in a distant band can pull a mark far out, and the centre too.", "Densities of states are of both spins, and are converged to about 5%, except beside narrow peaks and in dips. Those at the Fermi level are averaged over about 0.1 eV, so beside a steep edge they take in its tail.", "The d shell of La is wide enough to take in part of the neighbours' states, so its weight in the filled states and at the Fermi level can be too high.", "The f shell of La is empty in the free atom, so its count is mixed in from other states, and its weight in the filled states and at the Fermi level depends much on the projection."], "caution": "Some of these results are doubtful; see the notes after them.", "structure": {"cell": {"a": 5.651, "c": 4.418}, "sites": [["La", "1a", 0, 0, 0], ["Mg", "2c", "1/3", "2/3", 0], ["Zn", "3g", 0.5, 0, 0.5]], "relaxed_in": "r²SCAN", "starting_structure": "a calculated one from the Alexandria database"}, "values": {"filled_shells": {"La 5d": {"electrons_per_atom": 3.1, "centre_eV": -1.66, "lower_mark_eV": -5.0, "upper_mark_eV": -0.3}, "La 4f": {"electrons_per_atom": 0.2, "centre_eV": -1.01, "lower_mark_eV": -3.7, "upper_mark_eV": -0.1}, "Zn 3d": {"electrons_per_atom": 10.0, "centre_eV": -7.33, "lower_mark_eV": -7.6, "upper_mark_eV": -7.1}}, "states_at_the_fermi_level_per_eV_per_atom": 0.4, "mean_states_per_eV_per_atom_in_ranges_from_the_fermi_level": {"−1.5 to 0 eV": 0.49, "−0.3 to 0 eV": 0.43, "0 to 0.3 eV": 0.39, "0 to 1.5 eV": 0.44}, "shares_at_the_fermi_level_percent": {"La 5d": 41, "La 4f": 5, "Zn 3d": 1, "the rest": 54}, "states_at_the_fermi_level_per_eV_per_atom_of_its_element": {"La 5d": 0.97, "La 4f": 0.11, "Zn 3d": 0.006}}, "ground_state": {"method": "r²SCAN", "program": "our DFT code", "energy_above_hull_meV_per_atom": 54, "magnetic_order": "none"}, "notes_on_the_results": {"notes": ["Within 1.5 eV of the Fermi level the density of states, per eV and atom and averaged over about 0.1 eV, is highest (0.85) at the upper end of that range. Within 1.5 eV of the Fermi level it is lowest (0.29) at the lower end of that range.", "The rest of the states lies in shells that aren't named, such as most elements' outer s, or in no orbital, as between the atoms. At the Fermi level it is so large that the named shells are a poor description. Most metals' empty p shells aren't projected on, so their neighbours' counts and shares take in part of that weight."]}, "run_times": {"this_property": ["Our DFT code, r²SCAN single point with density of states (6 atoms, 392 k-points, 2,940-point k-mesh for the density of states): 12 s on 4 vCPUs (AMD EPYC)."]}}